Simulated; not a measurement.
{"fragment": "CH3CH2C(O)CHCCHC", "formula": "C7H7O", "face": "Ru(0001)", "about": "Part of a network of reactions for the thermal atomic layer deposition of Ru on itself. The slab was cut from the crystal at rev-vdW-DF2's lattice (a = 2.711, c = 4.276 Å), and is 6.4 Å thick, with its lowest 50% of atoms held. In rev-vdW-DF2's tests of this slab with Cl, CO and an adatom, a finer k-mesh than the energies' moved an energy of adsorption by up to 0.01 eV (0.5%), a wider cell (where the site was the same) by 0.01 eV (0.6%), and more held layers by 0.07 eV (3.3%), where the percentages are of those energies' mean size.", "method": "Plane-wave PAW DFT. rev-vdW-DF2 made the structures and vibrations, from starts that learned potentials proposed, and r²SCAN+rVV10, optB88-vdW and RPBE are single points on those structures. optB88-vdW is close kin to rev-vdW-DF2, so their agreement shows little, and RPBE has no dispersion, so it binds large fragments too weakly. A star marks what is adsorbed. Each fragment is alone in its cell on a clean face, where a film that grows is crowded and rough. Energies are electronic, with no zero-point energy unless they say so. The slab is Ru64, with its lowest 32 atoms held, in a cell of 1.02 nm² by 25 Å, with a dipole correction. Its k-mesh is 2×2 shifted for structures and 3×3 shifted for energies, which are extrapolated from a Gaussian smearing of 0.2 eV. Each energy had a search for lower electronic states. rev-vdW-DF2's also tested for a magnet, and the other methods have spin only where it found one. Free molecules and solids were relaxed in rev-vdW-DF2 too, in cells and meshes of their own, and each method has one cutoff for them and the slab. Atoms count as bonded within 1.22 times the sum of their covalent radii plus 0.1 Å, and hollows of different stacking aren't told apart. Wavenumbers are with the slab held still, so by the reduced mass the stretch of a bond to one of its atoms is too low, by up to about half where that atom is much the lighter.", "search": "The learned potential PET-MAD relaxed 64 starts, which were made by docking it at random sites. It then tried 32 changes to the lowest. Another learned potential relaxed 96 more starts. DFT relaxed 5 of the proposed structures.", "known_errors": ["Against 9 binding energies of H, O and small molecules on Ru, Rh and Ir, derived from measurements, the mean absolute error was 0.33 eV (29% of the mean size) in rev-vdW-DF2, 0.49 (43%) in r²SCAN+rVV10, 0.33 (29%) in optB88-vdW and 0.29 (25%) in RPBE. In rev-vdW-DF2, all of them were too strong. RPBE's error is mostly that of NH₃ and two alkanes, which it binds too weakly or not at all. In rev-vdW-DF2, 7 differences between them of over 0.2 eV (0.61 on average) were 25% off, and 100% had the right sign. So rev-vdW-DF2 missed our pass mark (0.2 eV and 25%, with differences under 50% off and 85% right in sign). Trends between faces are barely tested. No measured case had a halogen, a precursor or a large ligand, or was on Mo or a compound.", "A random 75 early fragments were searched again, about three times as hard and from another seed. In rev-vdW-DF2 that found a state over 0.1 eV lower (3% of a mean formation energy) in 6 of them, by at most 0.8 eV. The larger ones among them had had about 50 to 65 starts on PET-MAD, where later ones have 112."], "formation_energy_eV": {"reaction": "7 CH4(g) + H2O(g) → CH3CH2C(O)CHCCHC* + 11.5 H2(g)", "rev-vdW-DF2": 5.44, "r²SCAN+rVV10": 6.03, "optB88-vdW": 5.52, "RPBE": 8.35, "range": "2.91 eV, 46% of their mean size (0.59 eV without RPBE)", "signs": "agree"}, "in_rev-vdW-DF2": {"bonded": "C to 3 Ru; C to 1 Ru (×2); C to 2 Ru; O to 1 Ru", "bonds_to_the_slab_Å": {"C1–Ru(s)": [1.99, 2.02, 2.09], "C2–Ru(s)": [2.19], "C4–Ru(s)": [2.09, 2.28], "C5–Ru(s)": [2.25], "O8–Ru(s)": [2.04]}, "own_bonds_Å": {"C1–C2": 1.44, "C2–C4": 1.45, "C4–C5": 1.46, "C5–C7": 1.42, "C7–O8": 1.31, "C7–C9": 1.52, "C9–C12": 1.52}, "bader_charge_e": -1.21, "bader_charges_e": {"C1": -0.51, "C2": -0.09, "C4": -0.25, "C5": -0.13, "C7": 0.65, "O8": -1.07, "C9": 0.02, "C12": 0.02}, "work_function_eV": {"clean": 5.3, "with_it": 4.53}, "d_band_centre_of_the_bonded_atoms_when_clean_eV": -1.46, "largest_move_of_a_slab_atom_Å": 0.13, "wavenumbers_cm-1": "62 88 133 151 176 238 271 311 327 376 422 447 466 488 508 527 564 653 730 806 831 846 964 1027 1049 1065 1122 1153 1163 1205 1263 1277 1330 1359 1377 1408 1425 1438 2637 2882 2933 2978 2992 3018 3022", "poses_and_their_eV_above_it_on_the_structures_mesh": [["C to 3 Ru; C to 1 Ru (×2); C to 2 Ru; O to 1 Ru", 0.0], ["C to 3 Ru; C to 1 Ru (×2); C to 2 Ru; O to 1 Ru", 0.02], ["C to 3 Ru; C to 1 Ru (×2); C to 2 Ru; O to 1 Ru", 0.07], ["C to 3 Ru; C to 1 Ru (×3); C to 2 Ru; O to 1 Ru", 0.12], ["C to 3 Ru; C to 1 Ru (×2); C to 2 Ru; O to 2 Ru", 0.16]], "structure_Å": "C1 0.00 0.00 1.26; C2 0.29 1.14 2.08; H3 -0.38 1.44 2.90; C4 1.39 2.01 1.68; C5 1.38 3.37 2.22; H6 0.49 3.67 2.78; C7 2.50 4.25 2.32; O8 3.73 3.90 2.05; C9 2.36 5.60 2.98; H10 2.78 6.37 2.27; H11 3.10 5.61 3.81; C12 0.99 6.05 3.46; H13 0.61 5.40 4.26; H14 1.04 7.08 3.84; H15 0.25 6.04 2.64; Ru(s) -1.48 -0.75 0.11; Ru(s) -0.12 1.67 0.00; Ru(s) 1.37 -0.80 0.05; Ru(s) 2.63 1.57 0.07; Ru(s) 1.26 4.00 0.06; Ru(s) 3.99 3.94 0.02"}, "run_times": ["a search for a fragment's poses with the learned potential PET-MAD (79 atoms): 237 s on 16 vCPUs (AMD EPYC).", "relaxations with a learned potential, and not DFT (79 atoms): 18 s on one shared H100.", "rev-vdW-DF2 relaxation of a slab, 6 runs (64 to 79 atoms): 29 to 165 s each on 16 vCPUs (AMD EPYC).", "rev-vdW-DF2 single point on a slab, with a search for lower electronic states, 3 runs (64 to 79 atoms): 18 to 319 s each on 16 vCPUs (AMD EPYC).", "r²SCAN+rVV10 single point on a slab, with a search for lower electronic states, 2 runs (64 to 79 atoms): 115 to 147 s each on 16 vCPUs (AMD EPYC).", "optB88-vdW single point on a slab, with a search for lower electronic states, 2 runs (64 to 79 atoms): 35 to 51 s each on 16 vCPUs (AMD EPYC).", "RPBE single point on a slab, with a search for lower electronic states, 2 runs (64 to 79 atoms): 31 to 40 s each on 16 vCPUs (AMD EPYC).", "rev-vdW-DF2 force constants of an adsorbate by finite differences in the DFT code, 3 runs (79 atoms): 350 to 537 s each on 16 vCPUs (AMD EPYC)."]}